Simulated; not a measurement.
{"formula": "LiGdF4", "space_group": "I4_1/a", "property": "relaxed structure and ground state", "method": {"name": "vdW-DF2", "program": "VASP 6.6.1", "in_general": "The crystal is relaxed with density functional theory in VASP, a plane-wave PAW code, using vdW-DF2, a nonlocal van der Waals functional, with spin. DFT starts from a learned potential's guess (PET-MAD or PET-OMat) where that lies near the starting structure, and from the starting structure too where the guess goes far. A few collinear magnetic orders are tried wherever a moment survives, and the relaxation keeps the starting symmetry unless such an order lowers it. All this is at 0 K, for perfectly ordered crystals, without zero-point energy, spin–orbit coupling or a Hubbard U. VASP gives the energies, forces and stresses, and our own optimiser moves the atoms and the cell, with the stress corrected for the finite cutoff."}, "values": {"volume_Å3_per_atom": 13.13, "density_g_per_cm3": 5.06, "formation_energy_eV_per_atom": -4.042, "band_gap_eV": 4.54, "least_direct_gap_eV": 4.54, "magnetic_order": "antiferromagnetic", "net_spin_moment_μB_per_formula_unit": 0.0, "largest_atomic_spin_moment_μB": 6.84}, "structure": {"origin_choice": 2, "cell": {"a": 5.302, "c": 11.212}, "sites": [["Li", "4a", 0, 0.25, 0.125], ["Gd", "4b", 0, 0.25, 0.625], ["F", "16f", 0.1587, 0.0272, 0.7953]], "relaxed_in": "vdW-DF2", "starting_structure": "a calculated one, made by putting other elements into a structure from the Materials Project or the Crystallography Open Database and relaxing it with the learned potential PET-OMat", "before_relaxation": {"space_group": "I4_1/a", "origin_choice": 2, "cell": {"a": 5.285, "c": 11.048}, "sites": [["Li", "4a", 0, 0.25, 0.125], ["Gd", "4b", 0, 0.25, 0.625], ["F", "16f", 0.1624, 0.0298, 0.7948]]}}, "notes_on_the_results": {"notes": ["Relaxed LiGdF₄: space group I4_1/a, 12 atoms in the primitive cell, 13.13 Å³ per atom, 5.06 g/cm³", "Neighbours: Li has 4 F at 1.91 Å [LiF₄ tetrahedron, angles 103 to 124°]. Gd has 8 F (4 at 2.34 and 4 at 2.40 Å) [GdF₈ triangular dodecahedron]. F has 1 Li at 1.91 Å and 2 Gd at 2.34 and 2.40 Å. The shortest Li–Gd distance is 3.75 Å, Li–Li 3.86 Å and Gd–Gd 3.86 Å.", "Formation energy: −4.042 eV per atom, from bcc Li (space group Im-3m), hcp Gd (space group P6_3/mmc, antiferromagnetic in vdW-DF2, unlike the real metal) and F₂ molecules.", "Magnetism: antiferromagnetic, with no net moment. Spins are opposed in all of the Gd–Gd pairs at 3.86 Å and in none at 5.30 Å. The spins form alternating (001) layers, 2.8 Å apart. The moments within atomic spheres, whose radii are about 0.4 of each atom's shortest bond and so grow with it, are Gd ±6.84 μB.", "No state is clearly lower than this one, of those found from six collinear starts. On the structure relaxed from parallel spins, rougher runs with fewer k-points give the states these energies in meV per Gd, by the share of Gd–Gd pairs that are opposed: 3/4 at 3.86 Å and half at 5.30 Å, −1.1; half at 3.86 Å and none at 5.30 Å, −0.9; 1/4 at 3.86 Å and half at 5.30 Å, −0.9; this order (all at 3.86 Å and none at 5.30 Å), −0.5; parallel, 0. With the full k-points, and relaxed only where that promised a gain, this state lies 0.5 meV per Gd below parallel spins. This order promised next to none, so its structure is the one to which the parallel start relaxed. The list leaves out further states, from +0.9 up.", "Band gap (vdW-DF2): 4.54 eV, direct, at a point near k = (0.21, 0.17, 1). The conduction bands are as low at the zone-boundary point k = (0.5, 0.5, 0), to within 0.01 eV. Here k is in the reciprocal axes of the conventional cell."]}, "run_times": {"this_calculation": ["VASP, vdW-DF2 single point, 6 runs (12 atoms, spin-polarised): from 59 s (32 k-points, light settings) to 3.5 min (128 k-points) on 16 vCPUs, summing to 11 min.", "VASP, vdW-DF2 single point, 5 runs (24 atoms, spin-polarised): from 2.1 min (16 k-points, light settings) to 6.7 min (64 k-points) on 32 vCPUs, summing to 18 min.", "The learned potential PET-OMat, finite-difference Hessian to precondition DFT's relaxation (12 atoms): 8 s on 4 vCPUs (AMD EPYC).", "VASP, vdW-DF2 relaxation (12 atoms, 32 k-points, spin-polarised, 4 steps): 3.7 min on 16 vCPUs (AMD EPYC).", "VASP, vdW-DF2 single point with band energies (12 atoms, 128 k-points, bands at 108 k-points, spin-polarised): 5.6 min on 16 vCPUs (Intel Xeon).", "Together these used 15 vCPU-hours."]}}